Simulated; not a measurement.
{"formula": "AgSbTe2", "space_group": "R-3m", "property": "electron–phonon coupling and superconductivity", "method": {"name": "An attempt at harmonic phonons and their coupling to the electrons by linear response in PBEsol, with spin–orbit coupling, and then at the isotropic Eliashberg equations, with an assumed μ* of 0.13, the conventional value (arXiv:cond-mat/9604124), which we take at the phonons' root mean square energy", "program": "dft"}, "notes": ["The second relaxation and the linear response have no dispersion forces.", "The second relaxation has no spin–orbit coupling.", "It's in PBEsol since we don't run r²SCAN's linear response with spin–orbit coupling.", "The remaining notes are on the crystal's structure and ground state.", "r²SCAN+rVV10 puts Cu's and Ag's filled d levels too high, so such a compound's gap is typically 0.6 to 1.1 eV too narrow, and can close."], "caution": "Some of these results are doubtful; see the notes after them.", "structure": {"cell": {"a": 4.314, "c": 20.698}, "sites": [["Ag", "3a", 0, 0, 0], ["Sb", "3b", 0, 0, 0.5], ["Te", "6c", 0, 0, 0.2541]], "relaxed_in": "r²SCAN+rVV10", "starting_structure": "a calculated one from the Materials Project"}, "values": {"electron_phonon_coupling_lambda": null, "superconducting_temperature_K": null}, "ground_state": {"method": "r²SCAN+rVV10", "program": "dft", "energy_above_hull_meV_per_atom": 11, "magnetic_order": "none"}, "notes_on_the_results": {"notes": ["No value is given. Its phonons are real at the calculated wavevectors but come out imaginary between them, as they do in a crystal that is nearly unstable, or on a mesh that is too coarse. There were 4 runs, in which the phonons' mesh, the k-points and the Fermi surface's mesh stood for supercells of the following widths. At 12, 36 and 96 Å, some phonons came out imaginary between the calculated wavevectors, and λ was 0.43. At 14, 28 and 113 Å, some phonons came out imaginary between the calculated wavevectors, and λ was 0.55. At 17, 34 and 101 Å, some phonons came out imaginary between the calculated wavevectors, and λ was 0.67. At 19, 37 and 112 Å, some phonons came out imaginary between the calculated wavevectors, and λ was 0.61. No larger mesh was tried, by our limits on a calculation's memory and time.", "The run's numbers follow all the same. They may be far off.", "The DFT code relaxed the crystal again in PBEsol, where its volume is 3.1% smaller. Linear response gave its harmonic phonons and their coupling to the electrons, with spin–orbit coupling, on a mesh that stands for a supercell 19 Å wide. The electrons' smearing of 0.4 eV, with which the phonons were calculated, can hide a weak charge-density wave. For the sums over the Fermi surface, the phonons and their coupling were interpolated onto a much denser mesh.", "Coupling: λ = 0.61, with 0.33 states per eV per atom at PBEsol's Fermi level. The density of states is averaged over much less than 0.1 eV, and a mean over that range differs from it. The phonons that couple have a logarithmic mean of 7.4 meV and a root mean square of 8.8 meV, so λ⟨ω²⟩ = 47 meV². That product goes inversely as the mass of the atoms that move, so it weighs light atoms most, and compares the strength of scattering only between crystals of like masses. The highest phonon is 19.2 meV.", "Phonons under 7.2 meV give half of λ. By wavevector, the 38% of the zone that couples most strongly gives half. The three lowest of the 12 branches give 55%. By the atoms that move, Ag gives 0.14, Sb gives 0.14 and Te gives 0.33.", "Transition: the isotropic Eliashberg equations give 1.3 K with an assumed repulsion of μ* = 0.13 at the phonons' root mean square energy, 1.9 K with 0.10 and 0.83 K with 0.16. McMillan's formula gives 1.4 K, and Allen and Dynes's 1.5 K.", "The anisotropic equations, which let the gap vary over the Fermi surface as it can in a clean crystal, and follow the density of states away from the Fermi level, give 1.5 K. At a quarter of that temperature, the middle 90% of the states at the Fermi level have gaps of 0.17 to 0.29 meV, a spread of 53% of their mean.", "The coupling makes the electrons 1 + λ = 1.61 times as heavy, and with that their heat capacity over the temperature is γ = 4.96 mJ/(mol K²) per formula unit. The bands alone give a plasma energy of E = 3.9 eV and a Fermi speed of v = 0.68 × 10⁶ m/s, in the mean over directions. Without defects, the London penetration depth is then ħc√(1 + λ)/E = 65 nm. Mitrović's fit gives a superconducting gap of Δ = 0.2 meV for the isotropic transition, and so a coherence length of ħv/(πΔ(1 + λ)) = 447 nm.", "With an eighth of the points on the mesh for the Fermi surface, λ comes out within 1%, and the transition within 0.1 K. The full mesh's density of states is within 3% of the converged one. These numbers are from the run at 19, 37 and 112 Å. The usual correction of the interpolated phonons, from a finer mesh of k-points, couldn't be had, so they are interpolated plainly, which can put λ a fifth or more off."], "on_the_method": {"known_error": "In our tests on 11 heavy superconductors it gave 0.4 to 3.4 times the measured transition temperatures, and typically 0.8 times. Those runs had passed the checks that this one failed."}}, "run_times": {"this_property": ["PBEsol single point (4 atoms, 108 k-points): 5 s on 4 vCPUs (AMD EPYC).", "PBEsol relaxation (4 atoms, 392 k-points, 5 steps): 10 s on 4 vCPUs (AMD EPYC).", "PBEsol relaxation (4 atoms, 2,048 k-points, 5 steps): 11 s on 16 vCPUs (AMD EPYC).", "PBEsol+SOC DFPT electron–phonon coupling with its ground state, Boltzmann resistivity and Eliashberg equations, 4 runs (4 atoms): from 7.9 min (256 k-points, 32-point q-mesh, 6,912-point fine k- and q-mesh) to 79 min (200 k-points, 25-point q-mesh, 12,800-point fine k- and q-mesh) on 60 vCPUs (Intel Xeon), summing to 2.1 h.", "Together these used 124 vCPU-hours."]}}